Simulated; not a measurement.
{"title": "Diffusion of Sb through RuAl, by Al vacancies", "series": ["Guests in RuAl, on the Al site", "Sb in intermetallic compounds, on a host atom's site"], "method": "Plane-wave PAW DFT in our DFT code, in a neutral periodic cell of the ideal crystal, of fixed size, at 0 K, with no zero-point energy or spin–orbit coupling. The learned potentials PET-MAD-S 1.6 and PET-OMat-S 1.0 proposed starting structures, and give none of the values. r²SCAN relaxed them with quicker settings: a 2×2×2 k-mesh, a smearing of 0.2 eV, coarser grids, larger cores for a host's late metals, and plane waves that fade out around 390 eV. r²SCAN's energies are single points at those structures, on a 5×5×5 mesh (interpolated from a coarser one) with that cutoff at 450 eV and a search for lower electronic and magnetic states, and are extrapolated from a smearing of 0.1 eV to none. PBEsol, RPBE and optB86b-vdW gave single points on the coarse mesh, with spin only where r²SCAN has moments and with those structures stretched to each one's own lattice, and take r²SCAN's correction for the mesh.", "search": "As the barrier was high, each potential led a search of its own. In the one that is kept, the potential found 10 forms and tried 50 paths between them. Over both, r²SCAN made 28 relaxations, screened the saddles that could matter by single points, and made 6 climbing-image elastic bands, from bent starts. No saddle's vibrations were calculated. The search allows one vacancy, within 5.4 Å of the guest, and at most one host atom on a wrong site, so it leaves out clusters of vacancies. This is diffusion through the perfect lattice, while in a real film grain boundaries are often much faster.", "definitions": "The migration barrier is the highest saddle of the lowest path found on which the guest can travel without end, over the defect's lowest form. The pair has to travel as a whole, so the vacancy must also get round the guest, or leave it and come back. A binding energy is positive where the two attract. The activation energies are the highest saddle over the lone guest on its site, with and without the cost of making the vacancy, and hold at low temperature while few guests are paired. But where a vacancy costs less than the binding energy, most guests on these sites are paired in equilibrium, so the one with equilibrium vacancies counts from the pair, and equals the migration barrier. Clusters aren't allowed for. A guest that prefers another sort of site has to pay that difference too. A removed host atom goes to a reservoir at either of two limits. Each is where the host meets that pure element (hexagonal close-packed Ru; face-centred cubic Al) or, if that comes first, where the other element's vacancies cost nothing. Each method has its own limits, which are named as in r²SCAN. These are outer bounds, which ignore antisites, the host's other compounds and any that the guest would form. A relaxation volume is by how much the defect would swell a free crystal, and directions are on the conventional cell's three axes.", "known_errors": "Against measurements, the main method's activation energies with equilibrium vacancies, taken at a pure element's chemical potential or midway between the two and not at these records' narrower limits, were 51% off on average (2.25 eV, and at worst 101% too high, for Mo in MoSi₂) for 10 cases in TiC, ZrC, NbC, NiAl, MoSi₂, TiSi₂, CoSi₂ and TiN, and 9 were too high. That misses our mark for the values. The other functionals erred alike. The cell's size and the search's limits explain a part. The rest, which wasn't tested, is probably that real samples are off stoichiometry, and diffuse by clusters of defects or along boundaries. So diffusion in a real film may be many decades faster. The barrier wasn't checked apart from the other terms. In tests, a final mesh 1.6 times as dense moved 9 barriers by 0.01 eV on average (0.4% of their size, and 0.03 eV at most), and 21 vacancies' formation energies by 0.03 eV on average (1.4% of their size, and 0.13 eV at most). Cells of twice the size moved 14 barriers by 0.09 eV on average (3.0% of their size, and 0.39 eV at most), and 12 vacancies' formation energies by 0.07 eV on average (2.3% of their size, and 0.29 eV at most). VASP in our DFT code's place moved 7 barriers by 0.01 eV on average (0.3% of their size, and 0.02 eV at most), and 4 vacancies' formation energies by 0.01 eV on average (0.3% of their size, and 0.02 eV at most). The search can miss a lower path or form. Of 53 routes that a test searched again, twice as hard and with other potentials, 4 ended with a saddle or a resting form over 0.1 eV lower, and 2 with one that much higher, by up to 23% of the barrier. Binding energies are less sure in proportion. The denser mesh moved 7 of them by 0.03 eV on average (9% of their size, and 0.06 eV at most), and the larger cells moved 10 by 0.04 eV (10%, and 0.14 eV at most).", "doubts": ["Some of these results are doubtful; see the notes after them."], "host": {"name": "RuAl", "structure": "CsCl type", "space_group": "Pm-3m (221)", "r²SCAN lattice constants, Å": [2.983, 2.983, 2.983], "r²SCAN bulk modulus, GPa": 220, "supercell": "108 sites, at least 12.66 Å from their images", "formation energy, eV per atom": {"r²SCAN": -0.71, "PBEsol": -0.63, "RPBE": -0.63, "optB86b-vdW": -0.63}, "r²SCAN mean Bader charges, e": {"Ru": -2.12, "Al": 2.12}, "r²SCAN chemical potentials, in eV from the pure elements'": {"Ru-rich": {"Ru": 0.0, "Al": -1.42}, "Al-rich": {"Ru": -1.42, "Al": 0.0}}}, "values": {"migration barrier, eV": {"r²SCAN": 3.62, "PBEsol": 3.42, "RPBE": 3.04, "optB86b-vdW": 3.18}, "vacancy's formation energy, eV": {"against pure Al": {"r²SCAN": 3.77, "PBEsol": 3.79, "RPBE": 3.54, "optB86b-vdW": 3.7}, "Ru-rich": {"r²SCAN": 2.35, "PBEsol": 2.54, "RPBE": 2.27, "optB86b-vdW": 2.45}, "Al-rich": {"r²SCAN": 3.77, "PBEsol": 3.79, "RPBE": 3.54, "optB86b-vdW": 3.7}}, "activation energy with equilibrium vacancies, eV": {"Ru-rich": {"r²SCAN": 5.68, "PBEsol": 5.69, "RPBE": 5.05, "optB86b-vdW": 5.35}, "Al-rich": {"r²SCAN": 7.1, "PBEsol": 6.94, "RPBE": 6.32, "optB86b-vdW": 6.61}}, "the lone vacancy": "It rebuilds itself, which gains 0.94 eV in r²SCAN with the quicker settings. Empty or shared site: Ru. An atom of Ru stands on a site of Al.", "binding energy of the lowest pair, eV": {"r²SCAN": 0.29, "PBEsol": 0.27, "RPBE": 0.26, "optB86b-vdW": 0.27}, "activation energy at a fixed concentration of vacancies, eV": {"r²SCAN": 3.33, "PBEsol": 3.15, "RPBE": 2.78, "optB86b-vdW": 2.91}, "the path's highest hop that moves the guest": {"in which": "the guest moves 2.83 Å", "its top over the lowest pair, eV": {"r²SCAN": 3.62, "PBEsol": 3.42, "RPBE": 3.04, "optB86b-vdW": 3.18}}, "directions": "That barrier is for travel in all three dimensions.", "agreement": "r²SCAN, PBEsol, RPBE and optB86b-vdW put the migration barrier from 3.04 to 3.62 eV, a spread of 16% of r²SCAN's value."}, "rates": {"about": "Each is log₁₀ of a rate in s⁻¹, as ν exp(−E/kT) with that functional's energy. ν is 3.6 THz, the frequency in a sine-shaped well of the limiting hop's r²SCAN height, length and mass. That leaves out the entropy and the number of equivalent hops, which can add two or more decades, and an error of 0.1 eV is 0.75 decades at 400 °C.", "one pair's passages over the highest saddle": {"100 °C": {"r²SCAN": -36.3, "PBEsol": -33.6, "RPBE": -28.5, "optB86b-vdW": -30.4}, "400 °C": {"r²SCAN": -14.5, "PBEsol": -13.0, "RPBE": -10.2, "optB86b-vdW": -11.2}, "800 °C": {"r²SCAN": -4.4, "PBEsol": -3.5, "RPBE": -1.7, "optB86b-vdW": -2.4}}}, "the lowest form, in r²SCAN": {"form": "The guest is on a site of Al, 0.1 Å from its centre. Empty or shared site: Ru (2.5 Å from the guest). An atom of Ru (4.8 Å from the guest) stands on a site of Al.", "guest's nearest atoms' distances, Å": {"Ru": [2.59, 2.59, 2.59, 2.62, 2.63, 2.63, 2.67], "Al": [3.0, 3.0, 3.0, 3.09, 3.09, 3.09]}, "guest's Bader charge, e": 0.31, "guest's Bader volume, Å³": 17.3, "guest's moment, μB": 0.0, "relaxation volume, Å³": 4.8, "atoms around the guest (x y z from it, Å)": "Ru -1.45 -1.57 1.45; Ru 1.57 1.45 1.45; Ru -1.45 1.45 -1.58; Ru 1.55 -1.55 1.45; Ru 1.55 1.45 -1.55; Ru -1.45 -1.55 -1.55; Ru 1.54 -1.54 -1.54; Al 0.09 -0.09 2.99; Al 0.08 2.99 -0.09; Al -2.99 -0.08 -0.09; Al 0.06 -3.09 -0.06; Al 3.09 -0.06 -0.06; Al 0.06 -0.06 -3.09"}, "the highest saddle, in r²SCAN": {"on a hop in which": "the guest moves 2.83 Å", "guest's nearest atoms' distances, Å": {"Ru": [2.42, 2.42, 2.42, 2.42]}, "guest's Bader charge, e": 0.66, "guest's Bader volume, Å³": 17.5, "guest's moment, μB": 0.0, "relaxation volume, Å³": 8.2, "atoms around the guest (x y z from it, Å)": "Ru -1.71 1.71 0.00; Ru -1.71 -1.71 0.00; Ru 1.71 -1.71 0.00; Ru 1.71 1.71 0.00; Al -3.04 0.00 1.50; Al -3.05 0.00 -1.50; Al 0.00 3.05 -1.50; Al 3.05 0.00 1.50; Al 0.00 -3.05 -1.50; Al 0.00 3.05 1.50; Al 0.00 -3.05 1.50; Al 3.05 0.00 -1.50"}, "path": {"about": "Energies here are r²SCAN's with the quicker settings, over form A, which is the lowest with the final ones. These hops can be repeated without end, and each round advances the guest by 1.72 Å along [1 -1 -1] on average.", "forms": {"A": {"energy, eV": 0.0, "form": "The guest is on a site of Al, 0.1 Å from its centre. Empty or shared site: Ru (2.5 Å from the guest). An atom of Ru (4.8 Å from the guest) stands on a site of Al."}, "B": {"energy, eV": 0.09, "form": "The guest is on a site of Al, 0.08 Å from its centre. Empty or shared site: Ru (2.5 Å from the guest). An atom of Ru (4.0 Å from the guest) stands on a site of Al."}, "C": {"energy, eV": 1.22, "form": "The guest is on a site of Al, 0.02 Å from its centre. Empty site: Al (4.2 Å from the guest)."}, "D": {"energy, eV": 0.96, "form": "The guest is on a site of Al, 0.08 Å from its centre. Empty site: Al (2.9 Å from the guest)."}}, "hops": [{"from": "B", "to": "C", "in which": "an atom of Ru moves 2.27 Å", "top, eV": 1.79}, {"from": "C", "to": "D", "in which": "an atom of Al moves 3.03 Å", "top, eV": 3.46}, {"from": "D", "to": "D", "in which": "the guest moves 2.83 Å", "top, eV": 3.58}, {"from": "D", "to": "C", "in which": "an atom of Al moves 3.03 Å", "top, eV": 3.46}, {"from": "C", "to": "B", "in which": "an atom of Ru moves 2.27 Å", "top, eV": 1.79}]}, "notes_on_the_results": {"doubts": ["The final run for the lowest pair fell 0.07 eV into another electronic or magnetic state, and the atoms weren't relaxed again.", "The final run for the lone vacancy fell 0.07 eV into another electronic or magnetic state, and the atoms weren't relaxed again."]}, "run_times": ["r²SCAN relaxation of the perfect supercell, in our DFT code (108 atoms): 33 s on 16 vCPUs (AMD EPYC).", "r²SCAN single points at the full cutoff, on the fine mesh with a search for lower electronic states, and on the coarse mesh, in our DFT code, 2 runs (107 to 108 atoms): 963 to 1,224 s each on 16 vCPUs (AMD EPYC).", "single points in PBEsol, RPBE, optB86b-vdW, in our DFT code, 2 runs (107 to 108 atoms): 70 to 1,050 s each on 8 vCPUs (AMD EPYC).", "relaxations of a reference crystal or molecule in each functional, in our DFT code, 8 runs (1 to 6 atoms): 5 to 57 s each on 8 vCPUs (AMD EPYC).", "a search for forms and paths with the learned potential PET-MAD-S 1.6, which only proposes structures (107 atoms): 1,083 s on 8 vCPUs (AMD EPYC).", "a stretch of the search for the lowest path, which is many r²SCAN relaxations and elastic bands, in our DFT code, 2 runs (107 atoms): 65 to 71 s each on one H100.", "a search for forms and paths with the learned potential PET-OMat-S 1.0, which only proposes structures (107 atoms): 660 s on 8 vCPUs (AMD EPYC).", "r²SCAN single points at the full cutoff, on the fine mesh with a search for lower electronic states, and on the coarse mesh, in our DFT code, 5 runs (107 to 108 atoms): 44 to 87 s each on one H100.", "single points in PBEsol, RPBE, optB86b-vdW, in our DFT code, 2 runs (107 to 108 atoms): 15 to 85 s each on one H100.", "a search for single sites' forms with the learned potential PET-MAD-S 1.6, which only proposes structures, 2 runs (107 to 108 atoms): 87 to 123 s each on 4 vCPUs (AMD EPYC, Intel Xeon).", "r²SCAN relaxations of one site, in our DFT code, 2 runs (107 to 108 atoms): 58 to 65 s each on 8 vCPUs (AMD EPYC)."]}